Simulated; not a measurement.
{"material": "NiSb on Si(110)", "family": "metallic compounds on silicon and germanium", "design": {"semiconductor": "Si", "face": "(110)", "contact": "NiSb"}, "name": "NiSb on Si(110)", "semiconductor": "Si", "semiconductor_face": "(110)", "contact": "NiSb", "contact_structure": "NiAs type", "contact_space_group": "P6_3/mmc", "spin": "none, so any magnetic order is left out", "terminating_element": null, "segregated_element": null, "method": "Periodic cells of alternating semiconductor and contact, each with two interfaces and its own orientation of the contact, which takes the strain. The learned potential PET-MAD chose each cell's endings and arrangement. Our DFT code then relaxed all but the semiconductor's middle in r²SCAN (PAW, 480 eV). A barrier joins r²SCAN's Fermi level to the bulk's HSE06 band edges through the electrostatic potential in that middle, with spin–orbit coupling in the valence edge. It and the interface energy are means of the cell's two interfaces. The interface energy is against the bulk semiconductor and the strained contact, whose strain energy is the learned potential's, at the chemical potentials given, which are in the middle of any range that is left free, and against the pure element for any added atoms. That with no reservoir has each cell at the potentials that favour it least, of those that the two crystals allow. A relaxation has settled once its forces are under 0.12 eV/Å and the next step promises under 0.03 eV, or once they are under 0.35 eV/Å and two steps have gained under 0.03 eV.", "check_against_measurements": {"summary": "This method failed its comparison with measurements on such contacts. Against published barriers of 12 compound contacts on Si and Ge, half of them sputtered nitrides and most with one reading, it was 0.30 eV off (root mean square). The difference between two contacts was 0.36 eV off, which is worse than the 0.26 eV of predicting none, and had the right sign in only 7 of 18 pairs that differ by 0.2 eV or more. Three of the nitrides, including the worst miss, had an amorphous layer at the interface, which the calculation lacks, but it fails without them too. SiGe and interface energies are unchecked. So these values are this method's, and aren't known to be a real contact's.", "properties": {}}, "notes": ["every interface is clean and at 0 K; the search lets the outer 3 to 4 Å of each crystal mix, which for a reactive metal can take up most or all of the contact, as that may be only 11 Å thick", "the search is short and can miss the lowest arrangement, and the barriers have no image lowering or band bending", "the k-mesh is shifted to leave out the zone's centre, so states at a band's very edge aren't sampled; a negative barrier means that the Fermi level lies in the band, and its size is rough", "VASP supplied the band edges' small steps from the k-mesh to the true extrema, and the spin–orbit shift"], "electron_barrier_eV": 0.54, "hole_barrier_eV": 0.58, "hse06_band_gap_eV": 1.12, "interface_energy_J_per_m2": 0.57, "interface_energy_with_no_reservoir_J_per_m2": 0.81, "values_are": "means over the cells", "cells_without_a_result": 0, "barrier_standard_error_eV": 0.1, "barrier_standard_error_is": "from the 0.14 eV by which such a contact's cells usually scatter", "chemical_potentials_against_the_elements_eV": {"Si": 0.0, "Ni": -0.25, "Sb": -0.25}, "cells": [{"contact_face": "(10-10)", "contact_strains_percent": [6.3, -2.1], "area_angstrom2": 41.8, "formula": "Ni17Sb14Si52", "electron_barrier_eV": 0.5, "hole_barrier_eV": 0.62, "interface_energy_J_per_m2": 0.54, "rough_electron_barriers_at_the_semiconductors_upper_and_lower_faces_from_the_field_in_its_middle_eV": [0.58, 0.42], "depth_of_the_deepest_atom_whose_bonding_differs_from_the_bulks_angstrom": 3.9, "k_mesh": [4, 4, 1], "largest_force_eV_per_angstrom": 0.071, "relaxation_settled": true, "thickest_mixed_layer_angstrom": 1.4, "contact_atoms": 31, "contact_atoms_over_3.6_angstrom_from_the_semiconductors": 15, "structure_from_the_learned_potential": {"lattice_angstrom": [[3.846, 5.44, 0.0], [-3.846, 5.44, 0.0], [-1.942, 1.78, 37.227]], "species": ["Sb", "Sb", "Ni", "Ni", "Ni", "Ni", "Sb", "Sb", "Si", "Si", "Si", "Si", "Si", "Si", "Si", "Si", "Si", "Si", "Si", "Si", "Si", "Si", "Si", "Si", "Si", "Si", "Si", "Si", "Si", "Si", "Si", "Si", "Si", "Si", "Si", "Si", "Si", "Si", "Si", "Si", "Si", "Si", "Si", "Si", "Si", "Si", "Si", "Si", "Si", "Si", "Si", "Si", "Si", "Si", "Si", "Si", "Si", "Ni", "Si", "Ni", "Si", "Si", "Ni", "Ni", "Ni", "Sb", "Sb", "Sb", "Sb", "Ni", "Ni", "Ni", "Ni", "Sb", "Sb", "Sb", "Sb", "Ni", "Ni", "Ni", "Ni", "Sb", "Sb"], "cartesian_positions_angstrom": [[0.01, 1.905, -16.492], [0.01, 7.364, -16.349], [-1.863, 3.277, -15.254], [1.884, 3.275, -15.255], [1.958, 5.997, -15.193], [-1.936, 5.997, -15.194], [0.011, 10.042, -14.16], [0.011, 4.71, -14.094], [-1.188, 1.918, -13.546], [1.214, 1.916, -13.544], [0.013, 9.453, -11.586], [0.013, 4.116, -11.475], [-1.879, 2.724, -11.472], [1.904, 2.724, -11.471], [0.01, 10.86, -9.666], [0.009, 5.505, -9.601], [1.957, 6.796, -9.582], [-1.936, 6.797, -9.581], [0.007, 9.505, -7.72], [0.007, 4.099, -7.697], [1.915, 2.727, -7.675], [-1.903, 2.727, -7.677], [-1.924, 6.798, -5.763], [1.932, 6.798, -5.764], [-3.843, 5.433, -5.784], [0.003, 5.45, -5.766], [0.0, 9.519, -3.846], [0.0, 4.08, -3.846], [1.923, 2.72, -3.846], [-1.923, 2.72, -3.846], [-1.923, 6.8, -1.923], [1.923, 6.8, -1.923], [-3.846, 5.44, -1.923], [0.0, 5.44, -1.923], [0.0, 9.519, 0.0], [0.0, 4.08, 0.0], [-1.923, 8.159, 0.0], [-1.923, 2.72, 0.0], [-1.923, 6.8, 1.923], [1.923, 6.8, 1.923], [-3.846, 5.44, 1.923], [0.0, 5.44, 1.923], [0.0, 9.519, 3.846], [0.0, 4.08, 3.846], [-1.923, 8.159, 3.846], [-1.923, 2.72, 3.846], [-1.927, 6.775, 5.757], [1.92, 6.816, 5.8], [-3.86, 5.442, 5.757], [0.006, 5.442, 5.757], [0.016, 9.522, 7.676], [-0.028, 4.082, 7.676], [-1.93, 8.172, 7.666], [1.917, 8.124, 7.776], [-3.843, 5.483, 9.556], [-0.022, 5.482, 9.556], [-1.934, 6.983, 9.73], [1.918, 3.9, 9.828], [1.914, 6.882, 9.833], [-1.928, 5.222, 11.18], [0.021, 3.801, 11.309], [-0.034, 9.242, 11.31], [1.916, 8.082, 11.803], [-1.93, 7.903, 11.865], [1.918, 5.053, 12.059], [0.007, 1.044, 12.96], [-0.022, 6.481, 12.96], [-1.931, 3.67, 14.157], [1.915, 3.696, 14.211], [-0.012, 2.326, 15.291], [-0.003, 7.765, 15.29], [0.029, 10.513, 15.222], [-0.044, 5.075, 15.221], [-1.93, 6.438, 16.379], [1.916, 6.393, 16.347], [-0.01, 3.712, 17.482], [-0.005, 9.152, 17.482], [1.916, 7.752, 18.558], [-1.93, 7.806, 18.614], [1.915, 5.053, 18.618], [-1.931, 5.082, 18.568], [-0.001, 0.992, 19.725], [-0.013, 6.431, 19.726]]}, "structure_relaxed_in_r2scan": {"lattice_angstrom": [[3.846, 5.44, 0.0], [-3.846, 5.44, 0.0], [-1.939, 1.773, 37.294]], "species": ["Sb", "Sb", "Ni", "Ni", "Ni", "Ni", "Sb", "Sb", "Si", "Si", "Si", "Si", "Si", "Si", "Si", "Si", "Si", "Si", "Si", "Si", "Si", "Si", "Si", "Si", "Si", "Si", "Si", "Si", "Si", "Si", "Si", "Si", "Si", "Si", "Si", "Si", "Si", "Si", "Si", "Si", "Si", "Si", "Si", "Si", "Si", "Si", "Si", "Si", "Si", "Si", "Si", "Si", "Si", "Si", "Si", "Si", "Si", "Ni", "Si", "Ni", "Si", "Si", "Ni", "Ni", "Ni", "Sb", "Sb", "Sb", "Sb", "Ni", "Ni", "Ni", "Ni", "Sb", "Sb", "Sb", "Sb", "Ni", "Ni", "Ni", "Ni", "Sb", "Sb"], "cartesian_positions_angstrom": [[0.009, 1.887, -16.526], [0.009, 7.374, -16.369], [-1.839, 3.27, -15.275], [1.856, 3.27, -15.275], [1.972, 6.012, -15.211], [-1.956, 6.013, -15.211], [0.008, 10.024, -14.153], [0.008, 4.747, -14.083], [-1.195, 1.914, -13.527], [1.211, 1.915, -13.527], [0.008, 9.455, -11.564], [0.008, 4.107, -11.465], [-1.888, 2.717, -11.448], [1.905, 2.717, -11.448], [0.008, 10.859, -9.653], [0.007, 5.496, -9.594], [1.953, 6.788, -9.566], [-1.938, 6.788, -9.566], [0.006, 9.506, -7.717], [0.006, 4.092, -7.697], [1.919, 2.72, -7.673], [-1.907, 2.72, -7.674], [-1.924, 6.798, -5.76], [1.93, 6.799, -5.76], [-3.843, 5.429, -5.782], [0.004, 5.442, -5.769], [0.0, 9.519, -3.846], [0.0, 4.08, -3.846], [1.923, 2.72, -3.846], [-1.923, 2.72, -3.846], [-1.923, 6.8, -1.923], [1.923, 6.8, -1.923], [-3.846, 5.44, -1.923], [0.0, 5.44, -1.923], [0.0, 9.519, 0.0], [0.0, 4.08, 0.0], [-1.923, 8.159, 0.0], [-1.923, 2.72, 0.0], [-1.923, 6.8, 1.923], [1.923, 6.8, 1.923], [-3.846, 5.44, 1.923], [0.0, 5.44, 1.923], [0.0, 9.519, 3.846], [0.0, 4.08, 3.846], [-1.923, 8.159, 3.846], [-1.923, 2.72, 3.846], [-1.924, 6.803, 5.768], [1.921, 6.817, 5.792], [-3.85, 5.458, 5.735], [0.0, 5.457, 5.736], [0.029, 9.534, 7.624], [-0.035, 4.094, 7.626], [-1.926, 8.207, 7.661], [1.92, 8.135, 7.753], [-3.836, 5.471, 9.527], [-0.022, 5.472, 9.528], [-1.929, 7.01, 9.723], [1.914, 3.911, 9.859], [1.918, 6.89, 9.805], [-1.93, 5.237, 11.108], [0.026, 3.801, 11.28], [-0.04, 9.241, 11.279], [1.916, 8.068, 11.801], [-1.93, 7.875, 11.919], [1.916, 4.99, 12.173], [0.002, 1.025, 12.975], [-0.017, 6.464, 12.974], [-1.931, 3.61, 14.189], [1.916, 3.634, 14.266], [-0.017, 2.306, 15.338], [0.002, 7.746, 15.338], [0.024, 10.485, 15.236], [-0.039, 5.046, 15.236], [-1.931, 6.402, 16.419], [1.916, 6.371, 16.365], [-0.01, 3.713, 17.509], [-0.006, 9.152, 17.509], [1.915, 7.756, 18.584], [-1.931, 7.792, 18.644], [1.916, 5.05, 18.68], [-1.931, 5.081, 18.639], [-0.007, 1.006, 19.801], [-0.008, 6.446, 19.801]]}}, {"contact_face": "(10-10)", "contact_strains_percent": [6.3, -2.1], "area_angstrom2": 62.8, "formula": "Ni34Sb24Si78", "electron_barrier_eV": 0.58, "hole_barrier_eV": 0.54, "interface_energy_J_per_m2": 0.6, "k_mesh": [4, 4, 1], "largest_force_eV_per_angstrom": 0.051, "relaxation_settled": true, "thickest_mixed_layer_angstrom": 1.4, "contact_atoms": 58, "contact_atoms_over_3.6_angstrom_from_the_semiconductors": 36, "structure_from_the_learned_potential": {"lattice_angstrom": [[3.846, 5.44, 0.0], [-7.693, 5.44, 0.0], [3.301, -3.033, 39.522]], "species": ["Sb", "Sb", "Sb", "Sb", "Sb", "Sb", "Ni", "Ni", "Ni", "Ni", "Ni", "Si", "Si", "Si", "Si", "Si", "Si", "Ni", "Ni", "Ni", "Si", "Si", "Si", "Si", "Si", "Si", "Si", "Si", "Si", "Si", "Si", "Si", "Si", "Si", "Si", "Si", "Si", "Si", "Si", "Si", "Si", "Si", "Si", "Si", "Si", "Si", "Si", "Si", "Si", "Si", "Si", "Si", "Si", "Si", "Si", "Si", "Si", "Si", "Si", "Si", "Si", "Si", "Si", "Si", "Si", "Si", "Si", "Si", "Si", "Si", "Si", "Si", "Si", "Si", "Si", "Si", "Si", "Si", "Si", "Si", "Si", "Si", "Si", "Si", "Si", "Si", "Si", "Si", "Si", "Si", "Ni", "Si", "Ni", "Si", "Ni", "Ni", "Ni", "Ni", "Ni", "Ni", "Sb", "Sb", "Sb", "Sb", "Sb", "Sb", "Ni", "Ni", "Ni", "Ni", "Ni", "Ni", "Sb", "Sb", "Sb", "Sb", "Sb", "Sb", "Ni", "Ni", "Ni", "Ni", "Ni", "Ni", "Sb", "Sb", "Sb", "Sb", "Sb", "Sb", "Ni", "Ni", "Ni", "Ni", "Ni", "Ni"], "cartesian_positions_angstrom": [[-2.615, 8.754, -15.364], [-0.019, 1.482, -15.327], [-1.232, 5.164, -15.304], [1.942, 4.242, -14.34], [-3.276, 2.543, -14.248], [-4.295, 5.932, -13.976], [-1.303, 1.04, -13.235], [0.116, 5.756, -13.14], [-3.927, 8.245, -13.12], [-1.635, 9.225, -13.02], [-2.092, 4.74, -12.889], [-3.701, 10.37, -12.289], [-1.949, 7.051, -12.226], [-1.987, 2.553, -11.649], [-0.06, 4.108, -11.596], [-3.82, 4.124, -11.535], [-5.476, 8.442, -11.496], [0.163, 1.755, -11.217], [1.888, 5.328, -11.15], [-5.791, 5.204, -10.941], [-1.904, 6.772, -9.809], [-3.901, 10.718, -9.742], [-5.701, 7.023, -9.651], [0.025, 5.433, -9.592], [-3.834, 5.446, -9.564], [-1.842, 1.481, -9.525], [-1.924, 8.132, -7.824], [-3.835, 9.5, -7.722], [0.027, 4.12, -7.656], [-3.874, 4.078, -7.674], [1.913, 2.735, -7.634], [-1.906, 2.789, -7.614], [-1.929, 6.822, -5.821], [-5.765, 6.782, -5.749], [-1.911, 1.353, -5.754], [-3.842, 5.439, -5.76], [0.008, -0.011, -5.788], [-0.004, 5.468, -5.747], [-3.846, 4.08, -3.846], [-3.846, 9.519, -3.846], [0.0, 4.08, -3.846], [-1.923, 8.159, -3.846], [1.923, 2.72, -3.846], [-1.923, 2.72, -3.846], [-1.923, 6.8, -1.923], [-5.77, 6.8, -1.923], [-1.923, 1.36, -1.923], [-3.846, 5.44, -1.923], [0.0, 0.0, -1.923], [0.0, 5.44, -1.923], [-3.846, 4.08, 0.0], [-3.846, 9.519, 0.0], [0.0, 4.08, 0.0], [-1.923, 8.159, 0.0], [1.923, 2.72, 0.0], [-1.923, 2.72, 0.0], [-1.923, 6.8, 1.923], [-5.77, 6.8, 1.923], [-1.923, 1.36, 1.923], [-3.846, 5.44, 1.923], [0.0, 0.0, 1.923], [0.0, 5.44, 1.923], [-3.846, 4.08, 3.846], [-3.846, 9.519, 3.846], [0.0, 4.08, 3.846], [-1.923, 8.159, 3.846], [1.923, 2.72, 3.846], [-1.923, 2.72, 3.846], [-1.921, 6.8, 5.788], [-5.787, 6.787, 5.774], [-1.915, 1.362, 5.745], [-3.858, 5.451, 5.766], [-0.011, -0.026, 5.791], [0.014, 5.449, 5.765], [-1.918, 2.795, 7.598], [0.031, 4.073, 7.673], [-3.88, 4.086, 7.683], [-3.88, 9.466, 7.72], [-1.937, 8.156, 7.733], [-5.784, 8.097, 7.735], [-1.858, 1.438, 9.453], [0.092, 5.494, 9.556], [3.76, 5.367, 9.643], [-3.814, 5.396, 9.644], [-1.874, 6.78, 9.658], [-5.842, 6.704, 9.685], [-1.978, 2.537, 11.515], [-3.921, 3.854, 11.505], [1.605, 2.462, 11.705], [0.399, 4.761, 11.764], [-0.44, 7.003, 11.775], [3.166, 4.549, 11.809], [-4.655, 5.939, 11.808], [-2.647, 7.059, 11.956], [-1.898, 4.846, 12.314], [-7.06, 6.075, 12.858], [-0.295, 2.913, 12.926], [1.845, 6.181, 12.966], [-1.82, 9.029, 12.985], [-4.279, 8.108, 13.073], [-0.035, 7.54, 14.243], [-5.0, 5.699, 14.263], [1.581, 4.015, 14.315], [-1.876, 4.759, 14.976], [-0.546, 1.219, 15.164], [-3.078, 8.457, 15.306], [0.056, 3.502, 16.281], [-1.234, 6.942, 16.357], [-6.352, 5.304, 16.416], [2.701, 4.393, 16.54], [-2.502, 2.602, 16.349], [-3.745, 6.128, 16.379], [-5.697, 7.548, 17.502], [0.73, 5.738, 17.502], [-4.416, 3.878, 17.504], [-3.736, 10.278, 18.677], [-1.18, 3.02, 18.559], [-2.487, 6.601, 18.606], [-0.545, 5.266, 19.731], [-1.835, 8.879, 19.725], [0.728, 1.666, 19.74], [2.014, 6.198, 19.737], [-3.105, 4.349, 19.732], [-4.401, 7.988, 19.732], [1.359, 3.913, 20.848], [0.123, 7.55, 20.83], [-5.033, 5.716, 20.835], [-0.564, 1.212, 21.968], [-1.814, 4.792, 21.965], [-3.118, 8.453, 21.965], [-1.179, 7.103, 22.967], [-6.316, 5.291, 23.051], [0.087, 3.414, 23.136], [-2.454, 2.574, 23.151], [-3.768, 6.14, 23.052], [2.642, 4.38, 23.029]]}, "structure_relaxed_in_r2scan": {"lattice_angstrom": [[3.846, 5.44, 0.0], [-7.693, 5.44, 0.0], [3.303, -3.028, 39.552]], "species": ["Sb", "Sb", "Sb", "Sb", "Sb", "Sb", "Ni", "Ni", "Ni", "Ni", "Ni", "Si", "Si", "Si", "Si", "Si", "Si", "Ni", "Ni", "Ni", "Si", "Si", "Si", "Si", "Si", "Si", "Si", "Si", "Si", "Si", "Si", "Si", "Si", "Si", "Si", "Si", "Si", "Si", "Si", "Si", "Si", "Si", "Si", "Si", "Si", "Si", "Si", "Si", "Si", "Si", "Si", "Si", "Si", "Si", "Si", "Si", "Si", "Si", "Si", "Si", "Si", "Si", "Si", "Si", "Si", "Si", "Si", "Si", "Si", "Si", "Si", "Si", "Si", "Si", "Si", "Si", "Si", "Si", "Si", "Si", "Si", "Si", "Si", "Si", "Si", "Si", "Si", "Si", "Si", "Si", "Ni", "Si", "Ni", "Si", "Ni", "Ni", "Ni", "Ni", "Ni", "Ni", "Sb", "Sb", "Sb", "Sb", "Sb", "Sb", "Ni", "Ni", "Ni", "Ni", "Ni", "Ni", "Sb", "Sb", "Sb", "Sb", "Sb", "Sb", "Ni", "Ni", "Ni", "Ni", "Ni", "Ni", "Sb", "Sb", "Sb", "Sb", "Sb", "Sb", "Ni", "Ni", "Ni", "Ni", "Ni", "Ni"], "cartesian_positions_angstrom": [[-2.642, 8.757, -15.362], [-0.016, 1.498, -15.31], [-1.23, 5.138, -15.312], [1.92, 4.219, -14.355], [-3.221, 2.543, -14.278], [-4.335, 5.958, -14.01], [-1.322, 1.034, -13.238], [0.09, 5.749, -13.164], [-3.928, 8.261, -13.138], [-1.622, 9.251, -13.043], [-2.157, 4.745, -12.912], [-3.715, 10.372, -12.275], [-1.956, 7.07, -12.212], [-1.979, 2.565, -11.663], [-0.047, 4.101, -11.608], [-3.839, 4.05, -11.494], [-5.446, 8.475, -11.466], [0.117, 1.733, -11.188], [1.892, 5.325, -11.13], [-5.803, 5.194, -10.911], [-1.905, 6.772, -9.808], [-3.906, 10.712, -9.726], [-5.665, 7.027, -9.67], [0.036, 5.434, -9.605], [-3.83, 5.426, -9.561], [-1.834, 1.477, -9.519], [-1.924, 8.126, -7.817], [-3.831, 9.502, -7.704], [0.032, 4.119, -7.668], [-3.874, 4.071, -7.667], [1.918, 2.73, -7.642], [-1.904, 2.786, -7.613], [-1.926, 6.818, -5.818], [-5.763, 6.786, -5.75], [-1.91, 1.355, -5.752], [-3.842, 5.434, -5.759], [0.01, -0.008, -5.779], [-0.001, 5.461, -5.752], [-3.846, 4.08, -3.846], [-3.846, 9.519, -3.846], [0.0, 4.08, -3.846], [-1.923, 8.159, -3.846], [1.923, 2.72, -3.846], [-1.923, 2.72, -3.846], [-1.923, 6.8, -1.923], [-5.77, 6.8, -1.923], [-1.923, 1.36, -1.923], [-3.846, 5.44, -1.923], [0.0, 0.0, -1.923], [0.0, 5.44, -1.923], [-3.846, 4.08, 0.0], [-3.846, 9.519, 0.0], [0.0, 4.08, 0.0], [-1.923, 8.159, 0.0], [1.923, 2.72, 0.0], [-1.923, 2.72, 0.0], [-1.923, 6.8, 1.923], [-5.77, 6.8, 1.923], [-1.923, 1.36, 1.923], [-3.846, 5.44, 1.923], [0.0, 0.0, 1.923], [0.0, 5.44, 1.923], [-3.846, 4.08, 3.846], [-3.846, 9.519, 3.846], [0.0, 4.08, 3.846], [-1.923, 8.159, 3.846], [1.923, 2.72, 3.846], [-1.923, 2.72, 3.846], [-1.93, 6.8, 5.791], [-5.786, 6.783, 5.765], [-1.919, 1.362, 5.741], [-3.863, 5.442, 5.77], [-0.013, -0.025, 5.784], [0.006, 5.453, 5.754], [-1.926, 2.798, 7.586], [0.029, 4.079, 7.648], [-3.902, 4.071, 7.679], [-3.884, 9.463, 7.701], [-1.95, 8.139, 7.741], [-5.793, 8.1, 7.705], [-1.864, 1.434, 9.434], [0.091, 5.488, 9.524], [3.764, 5.367, 9.612], [-3.838, 5.409, 9.622], [-1.886, 6.752, 9.658], [-5.853, 6.72, 9.646], [-1.994, 2.54, 11.5], [-3.928, 3.867, 11.53], [1.62, 2.478, 11.681], [0.408, 4.756, 11.734], [-0.441, 7.004, 11.761], [3.121, 4.554, 11.773], [-4.681, 5.947, 11.779], [-2.638, 7.008, 12.022], [-1.892, 4.814, 12.385], [-7.038, 6.027, 12.875], [-0.276, 2.875, 12.894], [1.876, 6.19, 12.978], [-1.786, 8.993, 13.043], [-4.271, 8.122, 13.084], [0.003, 7.522, 14.252], [-4.976, 5.692, 14.262], [1.58, 4.007, 14.32], [-1.858, 4.812, 15.018], [-0.56, 1.231, 15.172], [-3.074, 8.467, 15.32], [0.078, 3.502, 16.316], [-1.211, 6.969, 16.392], [-6.378, 5.344, 16.403], [2.713, 4.392, 16.548], [-2.475, 2.626, 16.394], [-3.726, 6.144, 16.388], [-5.676, 7.548, 17.52], [0.748, 5.75, 17.523], [-4.412, 3.904, 17.525], [-3.731, 10.285, 18.691], [-1.168, 3.044, 18.572], [-2.477, 6.605, 18.619], [-0.524, 5.288, 19.746], [-1.841, 8.877, 19.73], [0.722, 1.679, 19.739], [2.033, 6.216, 19.756], [-3.094, 4.357, 19.745], [-4.402, 7.986, 19.743], [1.364, 3.919, 20.859], [0.138, 7.568, 20.857], [-5.037, 5.719, 20.836], [-0.555, 1.227, 21.982], [-1.796, 4.794, 21.987], [-3.106, 8.457, 21.983], [-1.171, 7.123, 22.988], [-6.309, 5.289, 23.042], [0.122, 3.408, 23.16], [-2.439, 2.575, 23.203], [-3.76, 6.146, 23.034], [2.636, 4.397, 23.046]]}}], "notes_on_the_results": {"notes": ["the search could add or remove atoms at the chemical potentials given, as if from a reservoir, and the interface energy includes what that gained; had the two crystals been their only source, with pure elements left over, the same cells would give 0.81 J/m², or less if those elements reacted in turn"]}, "run_times": ["structure search with the learned potential PET-MAD, 2 runs (83 to 136 atoms): 402 to 785 s each on 16 vCPUs (AMD EPYC).", "r²SCAN relaxation in our DFT code, 2 runs (83 to 136 atoms): 46 to 122 s each on 16 vCPUs (AMD EPYC, Intel Xeon).", "r²SCAN single point in our DFT code (83 atoms): 383 s on 16 vCPUs (Intel Xeon).", "r²SCAN single point in our DFT code (136 atoms): 192 s on 16 vCPUs (AMD EPYC)."]}